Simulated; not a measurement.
{"formula": "Pr2Mo2C3", "space_group": "P2_1/c", "property": "plasma frequency and Fermi velocity", "method": {"name": "r²SCAN", "program": "Our DFT code and BoltzTraP2 26.3.1", "known_error": "In our tests on 28 metals, its plasma frequencies missed the measured ones by 13% in the median and were mostly too high, most of all in the magnets Fe and FeSn, at 1.7 and 2.6 times the measured."}, "notes": ["BoltzTraP2 interpolated the bands from 2632 irreducible k-points. The sums over the Fermi surface are at 300 K, without spin–orbit coupling. The plasma frequency is Drude's, unscreened. All electrons are taken to have one mean free path λ, which isn't calculated. Correlations that make electrons heavier are left out.", "The remaining notes are on the crystal's structure and ground state.", "Pr is calculated as trivalent, with its 4f electrons held in the core, so their moment and levels are left out. Its PAW file is pslibrary's, regenerated with an added f projector that was set by agreement with VASP."], "structure": {"cell": {"a": 5.99, "b": 6.707, "c": 12.087, "beta": 112.03}, "sites": [["Pr", "4e", 0.185, 0.217, 0.0905], ["Pr", "4e", 0.2287, 0.0013, 0.3633], ["Mo", "4e", 0.32, 0.0052, 0.8809], ["Mo", "4e", 0.323, 0.7451, 0.1584], ["C", "4e", 0.0045, 0.1271, 0.859], ["C", "4e", 0.4377, 0.7159, 0.5114], ["C", "4e", 0.4659, 0.0126, 0.748]], "relaxed_in": "r²SCAN", "starting_structure": "a measured one from the Crystallography Open Database"}, "values": {"plasma_frequency_eV": 1.94, "rms_fermi_velocity_1e5_m_per_s": 2.55, "resistivity_times_mean_free_path_1e-16_ohm_m2": 35.6, "lowest_plasma_frequency_eV": 1.75, "highest_plasma_frequency_eV": 2.22, "resistivity_times_mean_free_path_along_best_axis_1e-16_ohm_m2": 28.1, "resistivity_times_mean_free_path_along_worst_axis_1e-16_ohm_m2": 42.1}, "ground_state": {"method": "r²SCAN", "program": "our DFT code", "energy_above_hull_meV_per_atom": 0, "magnetic_order_without_4f_moments": "none"}, "notes_on_the_results": {"notes": ["The plasma frequency is 2.22 eV at 5° from the normal to the bc plane, 1.83 at 5° from c and 1.75 along b, with a root mean square of 1.94. On their own k-mesh, these sums have 0.36 states per eV and atom at the Fermi level.", "The resistivity times λ is 28.1 × 10⁻¹⁶ Ω m² at 6° from the normal to the bc plane, 40.0 at 6° from c and 42.1 along b, with a harmonic mean of 35.6."]}, "run_times": {"this_property": ["Our DFT code, r²SCAN single point with band energies, 12 runs (28 atoms, 108 k-points): from 24 s (bands at 54 k-points) to 2.0 min (bands at 878 k-points) on 16 vCPUs (AMD EPYC), summing to 14 min.", "BoltzTraP2, band interpolation and Boltzmann transport, 5 runs (28 atoms, 8 bands): from 4 s (54 irreducible k-points) to 29 s (2,632 irreducible k-points) on 4 vCPUs, summing to 48 s.", "Together these used 3.8 vCPU-hours."]}}